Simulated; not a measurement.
{"formula": "Mn2Ni5Al", "space_group": "Fmmm", "property": "electric field gradients and quadrupole couplings", "method": {"name": "r²SCAN", "program": "our DFT code", "known_error": "In our tests on 74 crystals, none a known magnet or with a U, 83 quadrupole couplings lay typically 10% from the measured ones, but small ones can be far off, and in four salts with nearly degenerate d orbitals Fe's Mössbauer splittings were mostly 1.6 to 3 times too large."}, "notes": ["The gradients are for atoms at rest. Vzz is the tensor's principal value of largest size. A coupling is the size of eQVzz/h, for the isotope's tabulated quadrupole moment Q (Stone, IAEA, INDC(NDS)-0833, 2021). A site's number counts its element's sites in the structure's order.", "The gradients are those of the magnetic state, whose order, uneven filling of the orbitals or slight distortion can give a site a gradient or an asymmetry that the structure's symmetry forbids. Where it makes a site's atoms differ, the largest is given. An NQR line leaves out the hyperfine field of that order, which would split it.", "The remaining notes are on the crystal's structure and ground state.", "r²SCAN can give a metal moments that are too large, or that the real one lacks, and can choose the wrong order."], "caution": "Some of these results are doubtful; see the notes after them.", "values": {"sites": {"Mn": {"Vzz_1e21_V_per_m2": 1.78, "asymmetry": 0.75, "isotope": "55Mn", "quadrupole_coupling_size_MHz": 14.2, "highest_NQR_line_MHz": 3.91}, "Ni1": {"Vzz_1e21_V_per_m2": -1.81, "asymmetry": 0.68, "isotope": "61Ni", "quadrupole_coupling_size_MHz": 7.11, "highest_NQR_line_MHz": 3.82}, "Ni2": {"Vzz_1e21_V_per_m2": 2.07, "asymmetry": 0.05, "isotope": "61Ni", "quadrupole_coupling_size_MHz": 8.11, "highest_NQR_line_MHz": 4.06}, "Al": {"Vzz_1e21_V_per_m2": -0.27, "asymmetry": 0.05, "Vzz_axis": "along b", "isotope": "27Al", "quadrupole_coupling_size_MHz": 0.95, "highest_NQR_line_MHz": 0.285}}}, "structure": {"cell": {"a": 5.151, "b": 6.819, "c": 10.448}, "sites": [["Mn", "8i", 0, 0, 0.243], ["Ni", "4a", 0, 0, 0], ["Ni", "16j", 0.25, 0.25, 0.1229], ["Al", "4b", 0, 0, 0.5]], "relaxed_in": "r²SCAN", "starting_structure": "a calculated one from the Alexandria database"}, "ground_state": {"method": "r²SCAN", "program": "our DFT code", "energy_above_hull_meV_per_atom": 50, "magnetic_order": "antiferromagnetic"}, "notes_on_the_results": {"notes": ["By Löwdin's projections, Al's p orbital along the axis of Vzz holds 0.93 electrons, and the two across it 0.92 each on average. These counts move charge from anions to cations, so they compare only between sites with like neighbours, and to about 0.03 electron. In our tests an imbalance of under 0.2 electron followed the gradient poorly.", "The gradient at Ni1 and Ni2 is less sure than the known error says. In our repeats of gradients over 0.3 × 10²¹ V/m² that passed our other checks, our DFT code's and VASP's sizes differed by over a quarter at 17 of 48 sites of Ni and 12 of 44 of Ir, against 4% of all others.", "At Mn, Ni1 and Ni2, a coarser mesh of k-points may change the gradient by up to a quarter, or by 0.04 × 10²¹ V/m² where it is small.", "The remaining notes are on the crystal's structure and ground state.", "The crystal's relaxation began in space group I4/mmm with 8 atoms in the primitive cell, and didn't keep that symmetry.", "Against the structure on which the magnetic orders were first compared, the lowest one's relaxation strains the crystal by up to 16.0%."]}, "run_times": {"this_property": ["Our DFT code, r²SCAN single point with electric field gradients, 2 runs (16 atoms, spin-polarised): 57 s (480 k-points) and 73 s (1,100 k-points) on 16 vCPUs (Intel Xeon).", "Our DFT code, r²SCAN single point (16 atoms, 480 k-points, spin-polarised): 27 s on 16 vCPUs (AMD EPYC).", "Together these used 42 vCPU-minutes."]}}